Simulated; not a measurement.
{"formula": "NpPu3S4", "space_group": "Pm-3m", "property": "magnetic ground state among collinear orders", "method": {"name": "r²SCAN", "program": "dft", "known_error": "On compounds of Ce, Yb and the actinides in our tests, it told rightly whether a magnet has a net moment or is an antiferromagnet in 29 of 41, and gave moments to 30 of 43 that have no magnetic order."}, "notes": ["The moments are spins alone, and a site's is that within a sphere whose radius is about 0.4 of its atom's shortest bond.", "A label such as S1 counts that element's sites, in the structure's order.", "The values with spin–orbit coupling rest on a further run, with no atom moved and the spins started along c. All the others leave it out. A small change in an actinide's spin doesn't show that the coupling matters little.", "The polarisation is averaged over about 0.1 eV.", "A partly filled 5f shell has several states in r²SCAN, and a calculation can end in one that is up to 0.1 eV per atom above the lowest, with another gap and another ranking of the magnetic orders. In our tests, r²SCAN's volumes for metals with moments on uranium, plutonium or americium ran from 6% too small to 15% too large.", "The moments on neptunium and plutonium are the spins alone, without the orbital moment, which opposes the spin and is usually as large or larger. The real moments on neptunium and plutonium, and their order, may be quite different, and in many such metals they vanish. With five 5f electrons plutonium's real moment is about 1 μB at most, and with six it is zero, so a larger spin here doesn't mean a larger real moment.", "DFT can miss strong correlation in the 5f bands of neptunium and plutonium, so the real states at the Fermi level may be quite different.", "r²SCAN can give a metal moments that are too large, or that the real one lacks, and can choose the wrong order."], "caution": "Some of these results are doubtful; see the notes after them.", "values": {"magnetic_order": "ferromagnetic", "kind_of_order_is_decided_in_this_method": true, "net_moment_μB_per_formula_unit": 21.17, "magnetisation_T": 1.35, "site_moments_μB": {"Np": 3.72, "Pu": 5.04, "S1": -0.05, "S2": -0.04}, "spin_polarisation_at_fermi_level_percent": 59, "with_spin_orbit": {"sizes_of_spin_moments_μB": {"Np": 3.56, "Pu": 4.82}, "net_spin_moment_μB_per_formula_unit": 20.39}, "without_it_on_the_same_k_points": {"sizes_of_spin_moments_μB": {"Np": 3.73, "Pu": 5.04}, "net_spin_moment_μB_per_formula_unit": 21.19}, "list_of_orders_from_another_structure_or_filling": [{"order": "parallel spins", "energy_meV_per_magnetic_atom": 0}, {"order": "Np opposed to Pu (spins opposed in all of the Np–Pu pairs at 4.01 Å, none of the Np–Np pairs at 5.67 Å and none of the Pu–Pu pairs at 5.67 Å)", "energy_meV_per_magnetic_atom": 22}, {"order": "spins opposed in 2/3 of the Np–Pu pairs at 4.01 Å, none of the Np–Np pairs at 5.67 Å and none of the Pu–Pu pairs at 5.67 Å", "energy_meV_per_magnetic_atom": 49}, {"order": "spins opposed in half of the Np–Pu pairs at 4.01 Å, all of the Np–Np pairs at 5.67 Å and all of the Pu–Pu pairs at 5.67 Å", "energy_meV_per_magnetic_atom": 67}]}, "structure": {"cell": {"a": 5.67}, "sites": [["Np", "1a", 0, 0, 0], ["Pu", "3c", 0, 0.5, 0.5], ["S", "1b", 0.5, 0.5, 0.5], ["S", "3d", 0.5, 0, 0]], "relaxed_in": "r²SCAN", "starting_structure": "a calculated one from the Alexandria database"}, "ground_state": {"method": "r²SCAN", "program": "dft", "energy_above_hull_meV_per_atom": 20}, "notes_on_the_results": {"notes": ["By their coarse meshes of k-points, the list's energies can be several meV off.", "The runs in the list of orders had another structure, spin state or filling of the orbitals than the ground state, so their energies don't measure the coupling of its spins.", "The pairs that S bridges at over 140° are Np–S–Np at 5.67 Å (180°); and Pu–S–Pu at 5.67 Å (180°).", "This is the lowest state found from 22 collinear starts. The list's distances and energies, per Np or Pu atom, are from rougher runs with fewer k-points, on one structure close to the final one. With the two compared states relaxed and with the full k-points, the best other state (spins opposed in half of the Np–Pu pairs at 4.01 Å, 2/3 of Np–Np at 5.67 Å and 2/3 of Pu–Pu at 5.67 Å) lies 13.8 meV per Np or Pu atom higher. The list leaves out further states, from +62 up.", "Parallel spins gain 54 meV per Np or Pu atom on leaving the crystal's symmetry, under which the electrons share a degenerate level's orbitals equally. That comes from filling some of those orbitals rather than others, together with the distortion, and mostly from the filling if the atoms hardly move.", "Spin–orbit coupling, which the search of orders leaves out, splits an f shell's levels by itself, so the real crystal may gain nothing by distorting."]}}